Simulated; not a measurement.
{"formula": "LaAlO3", "space_group": "Imma", "property": "Raman spectrum", "method": {"name": "harmonic modes at Γ, from force constants, Born charges and Raman tensors by perturbation theory in r²SCAN, with Placzek's formula for a powder's areas at 532 nm and 300 K, off resonance", "program": "The DFT code, with our own scripts for the modes, their symmetries and their areas", "known_error": "In our tests on 40 insulators, half of 110 measured Raman lines were met within 1.4%, and nine in ten within 7%; the line of largest area was the one that is measured strongest in 8 of 10 crystals (whose spectra we took from memory), and no efficiency was set against a measured one."}, "notes": ["Strongest means of largest area. Widths aren't calculated, and a narrow line may stand taller.", "Only a few kinds of bond are examined in naming a mode's motion, so it may also stretch others.", "The remaining notes are on the crystal's structure and ground state.", "The gap in r²SCAN is typically 20 to 30% too narrow, by our tests."], "caution": "Some of these results are doubtful; see the notes after them.", "values": {"lines_allowed_by_symmetry": 12, "strongest_line_cm-1": 140, "strongest_line_percent_of_area": 50, "strongest_line_efficiency_1e-9_per_cm_per_sr": 72, "total_efficiency_1e-9_per_cm_per_sr": 140, "lines": [{"frequency_cm-1": 15, "symmetry": "B1g", "area_percent_of_strongest": null, "kinetic_energy_and_motion": "O 100%"}, {"frequency_cm-1": 45, "symmetry": "B2g", "area_percent_of_strongest": null, "kinetic_energy_and_motion": "O 99%"}, {"frequency_cm-1": 140, "symmetry": "Ag", "area_percent_of_strongest": 100, "kinetic_energy_and_motion": "La 52%, O 48%"}, {"frequency_cm-1": 143, "symmetry": "B2g", "area_percent_of_strongest": "<1", "kinetic_energy_and_motion": "La 99%"}, {"frequency_cm-1": 144, "symmetry": "B3g", "area_percent_of_strongest": 4, "kinetic_energy_and_motion": "La 100%"}, {"frequency_cm-1": 161, "symmetry": "Ag", "area_percent_of_strongest": 89, "kinetic_energy_and_motion": "O 52%, La 48%"}, {"frequency_cm-1": 464, "symmetry": "B1g", "area_percent_of_strongest": "<1", "kinetic_energy_and_motion": "O 100%; stretches Al–O"}, {"frequency_cm-1": 465, "symmetry": "B3g", "area_percent_of_strongest": "<1", "kinetic_energy_and_motion": "O 100%; stretches Al–O"}, {"frequency_cm-1": 470, "symmetry": "B2g", "area_percent_of_strongest": "<1", "kinetic_energy_and_motion": "O 100%"}, {"frequency_cm-1": 477, "symmetry": "B3g", "area_percent_of_strongest": 3, "kinetic_energy_and_motion": "O 100%"}, {"frequency_cm-1": 483, "symmetry": "Ag", "area_percent_of_strongest": 3, "kinetic_energy_and_motion": "O 100%"}, {"frequency_cm-1": 767, "symmetry": "B3g", "area_percent_of_strongest": "<1", "kinetic_energy_and_motion": "O 100%; stretches Al–O"}], "optical_modes_by_where_symmetry_allows_them": {"Raman": "3Ag + 2B1g + 3B2g + 4B3g", "infrared": "5B1u + 4B2u + 4B3u", "neither Raman nor infrared": "2Au"}, "mean_electronic_permittivity": 4.4}, "measured": ["Measured on LaAlO3 (phase not stated): electronic permittivity 4."], "structure": {"cell": {"a": 5.36, "b": 7.572, "c": 5.374}, "sites": [["La", "4e", 0, 0.25, 0.4993], ["Al", "4a", 0, 0, 0], ["O", "4e", 0, 0.25, 0.9641], ["O", "8g", 0.25, 0.0183, 0.25]], "relaxed_in": "r²SCAN", "starting_structure": "a calculated one from the Materials Project"}, "ground_state": {"method": "r²SCAN", "program": "dft", "energy_above_hull_meV_per_atom": 0, "magnetic_order": "none"}, "notes_on_the_results": {"notes": ["Its lines under 50 cm⁻¹ aren't counted among the strongest, in the shares or in the efficiencies. They lie close to the laser's own line, and their areas go nearly as the inverse square of an unsure frequency. As calculated, and in percent of the strongest line above 50 cm⁻¹, those areas are 1591 at 15 and 501 at 45 cm⁻¹.", "The line at 161 cm⁻¹ is 89% as strong as the strongest, so a small error could make them change places.", "In the vibration at 140 cm⁻¹, with the largest move of an atom taken as 0.1 Å, the first-order changes of length include −0.08 to +0.09 Å for La–O (2.50 to 2.88 Å long, and changing most at 2.78).", "For the three strongest lines above 50 cm⁻¹, the sites with at least 15% of the kinetic energy are: La (52%), O2 (28%) and O1 (20%) in the Ag line at 140 cm⁻¹; La (48%), O1 (27%) and O2 (25%) in the Ag line at 161 cm⁻¹; La (100%) in the B3g line at 144 cm⁻¹. An element's sites are numbered in the structure's order.", "The lowest frequency is too near zero to tell whether the crystal would distort, since for such a vibration a real one under 20 cm⁻¹ can't be told from an imaginary one.", "In its harmonic spectrum, by frozen waves, a mode at Γ or on the zone's boundary is too soft, beside the calculation's noise, to be sure of its frequency or that it's real."]}, "run_times": {"this_property": ["r²SCAN DFPT Γ-point phonons, permittivity and Born charges with their ground state (10 atoms, 72 k-points, further k-points of its own for the field's response): 11 s on 16 vCPUs (AMD EPYC).", "r²SCAN DFPT Raman tensors and χ⁽²⁾ with their ground state (10 atoms, 3×3×3 k-mesh, 4×4×4 k-mesh for the density and further k-points of its own for the field's response): 26 s on 16 vCPUs (Intel Xeon).", "Together these used 9.9 vCPU-minutes."]}}